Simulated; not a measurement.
{"formula": "V2Mo", "space_group": "C2/m", "property": "Bader charges", "method": {"name": "r²SCAN, with Bader's analysis of the density", "program": "our DFT code", "known_error": "In our tests on over 100 crystals, our DFT code's and VASP's mean charges of an element differed by 0.01 e in the median, and by about 0.3 e at most, in perchlorates, where our DFT code's match a calculation with all the electrons."}, "notes": ["Sites are numbered by element in the order of the structure's list, and are given only where an element's atoms differ by 0.05 e or more.", "A Bader charge is not an oxidation state: in a salt it's usually smaller, and in an alloy it also counts how the atoms share the space.", "Our own script averages the atoms' charges, and gives any maximum of the density on a bond between two like atoms of a non-metal or metalloid to those atoms.", "Electrons between the atoms, as in an electride, count as an atom's unless the density has a maximum there."], "values": {"mean_charges_e": {"V": 0.33, "Mo": -0.65}, "charges_of_unlike_sites_e": {"V1": 0.36, "V2": 0.29}, "mean_basin_volumes_Å3": {"V": 12.2, "Mo": 17.6}}, "structure": {"cell": {"a": 9.703, "b": 3.042, "c": 6.062, "beta": 110.45}, "sites": [["V", "4i", 0.0031, 0, 0.254], ["V", "4i", 0.3353, 0, 0.4181], ["Mo", "4i", 0.3323, 0, 0.9132]], "relaxed_in": "r²SCAN", "starting_structure": "a calculated one from the Alexandria database"}, "ground_state": {"method": "r²SCAN", "program": "our DFT code", "energy_above_hull_meV_per_atom": 18, "magnetic_order": "none"}, "notes_on_the_results": {"notes": ["The remaining notes are on the crystal's structure and ground state.", "Another structure of this formula, one from Alexandria in space group C2/m too but with its atoms arranged differently, lies 7 meV per atom below the crystal."]}, "run_times": {"this_property": ["Our DFT code, r²SCAN single point with Bader charges (6 atoms, 1,120 k-points): 43 s on 4 vCPUs (AMD EPYC)."]}}